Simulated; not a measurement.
{"formula": "Cs3RbTe2O8", "space_group": "P-3m1", "property": "electric field gradients and quadrupole couplings", "method": {"name": "r²SCAN", "program": "dft", "known_error": "In our tests on 74 crystals, 83 quadrupole couplings of various elements lay typically 10% from the measured ones, and within 25% four times in five, though small ones can be far off."}, "notes": ["The gradients are for atoms at rest. Vzz is the tensor's principal value of largest size. A coupling is the size of eQVzz/h, for the isotope's tabulated quadrupole moment Q (Stone, IAEA, INDC(NDS)-0833, 2021). A site's number counts its element's sites in the structure's order.", "Spin–orbit coupling is left out, which can move the gradients at and beside Te. In our tests it moved some heavy elements' by next to nothing, and Bi's in Bi₂Se₃ by over half.", "The remaining notes are on the crystal's structure and ground state.", "The gap in r²SCAN is typically 20 to 30% too narrow, by our tests."], "values": {"sites": {"Cs1": {"Vzz_1e21_V_per_m2": -5.73, "asymmetry": 0.0, "isotope": "133Cs", "quadrupole_coupling_size_MHz": 0.475, "highest_NQR_line_MHz": 0.102}, "Cs2": {"Vzz_1e21_V_per_m2": -1.3, "asymmetry": 0.0, "isotope": "133Cs", "quadrupole_coupling_size_MHz": 0.108, "highest_NQR_line_MHz": 0.023}, "Rb": {"Vzz_1e21_V_per_m2": -3.24, "asymmetry": 0.0, "Vzz_axis": "along c", "isotope": "87Rb", "quadrupole_coupling_size_MHz": 10.5, "highest_NQR_line_MHz": 5.23}, "Te": {"Vzz_1e21_V_per_m2": -3.53, "asymmetry": 0.0}, "O1": {"Vzz_1e21_V_per_m2": 15.3, "asymmetry": 0.0, "isotope": "17O", "quadrupole_coupling_size_MHz": 9.47, "highest_NQR_line_MHz": 2.84}, "O2": {"Vzz_1e21_V_per_m2": 14.1, "asymmetry": 0.01, "isotope": "17O", "quadrupole_coupling_size_MHz": 8.72, "highest_NQR_line_MHz": 2.62}}}, "structure": {"cell": {"a": 6.641, "c": 8.495}, "sites": [["Cs", "1a", 0, 0, 0], ["Cs", "2d", "1/3", "2/3", 0.3373], ["Rb", "1b", 0, 0, 0.5], ["Te", "2d", "1/3", "2/3", 0.791], ["O", "2d", "1/3", "2/3", 1.0044], ["O", "6i", 0.1858, 0.8142, 0.7114]], "relaxed_in": "r²SCAN", "starting_structure": "a calculated one, made by putting other elements into a structure from the Materials Project or the Crystallography Open Database and relaxing it with the learned potential PET-OMat"}, "ground_state": {"method": "r²SCAN", "program": "dft", "energy_above_hull_meV_per_atom": 0, "magnetic_order": "none"}, "run_times": {"this_property": ["r²SCAN single point with electric field gradients (14 atoms, 144 k-points): 19 s on 4 vCPUs (Intel Xeon)."]}}